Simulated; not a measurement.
{"formula": "CrTi2Te6", "space_group": "P-3m1", "property": "band gap", "method": {"name": "HSE06, without phonons or spin–orbit coupling", "program": "dft", "known_error": "In our tests HSE06 left no gap in two magnets that are measured to have one of about 1 eV or more."}, "notes": ["The calculation keeps the crystal's symmetry, so it could miss a gap that needs orbitals or charges to order, or atoms to pair.", "The remaining notes are on the crystal's structure and ground state.", "r²SCAN+rVV10 can give a metal moments that are too large, or that the real one lacks, and can choose the wrong order."], "caution": "The crystal's structure or ground state is in some doubt; see the notes after the results.", "values": {"band_gap_eV": 0.0}, "structure": {"cell": {"a": 3.804, "c": 19.255}, "sites": [["Cr", "1a", 0, 0, 0], ["Ti", "2c", 0, 0, 0.3299], ["Te", "2d", "1/3", "2/3", 0.0811], ["Te", "2d", "1/3", "2/3", 0.4172], ["Te", "2d", "1/3", "2/3", 0.7577]], "relaxed_in": "r²SCAN+rVV10", "starting_structure": "a calculated one, made by putting other elements into a structure from the Materials Project or the Crystallography Open Database and relaxing it with the learned potential PET-OMat"}, "ground_state": {"method": "r²SCAN+rVV10", "program": "dft", "energy_above_hull_meV_per_atom": 6, "band_gap_eV": 0.0, "band_gap_with_spin_orbit_eV": 0.0, "magnetic_order": "ferromagnetic", "kind_of_order_is_decided_in_this_method": false}, "notes_on_the_results": {"notes": ["Neither spin has a gap at the Fermi level in HSE06.", "The remaining notes are on the crystal's structure and ground state.", "The crystal's relaxation moved far from the starting structure.", "The crystal's relaxation began in space group P3m1 with 9 atoms in the primitive cell, and ended within 0.03 Å of the higher symmetry of space group P-3m1.", "The magnetic order is undecided, since the lowest states are too close to rank with confidence."]}, "run_times": {"this_property": ["HSE06 single point with band energies (9 atoms, 98 k-points, bands at 6 k-points, spin-polarised): 7.1 min on 16 vCPUs (AMD EPYC).", "HSE06 single point with band energies (9 atoms, 98 k-points, bands at 6 k-points, spin-polarised): 4.7 min on 32 vCPUs (Intel Xeon).", "PBEsol+U single point (9 atoms, 16 k-points, spin-polarised): 5 s on 4 vCPUs (Intel Xeon 6975P-C).", "PBEsol+U search for the lowest filling of the orbitals (9 atoms, 16 k-points, spin-polarised, light settings): 1.8 min on 4 vCPUs (Intel Xeon 6975P-C).", "PBEsol+U single point, 5 runs (9 atoms, 16 k-points, spin-polarised): 8 to 15 s each on 4 vCPUs (Intel Xeon), summing to 59 s.", "Together these used 4.6 vCPU-hours."]}}